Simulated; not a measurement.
{"formula": "Sr2PdAuGa4", "space_group": "Amm2", "property": "Bader charges", "method": {"name": "r²SCAN, with Bader's analysis of the density", "program": "our DFT code", "known_error": "In our tests on over 100 crystals, our DFT code's and VASP's mean charges of an element differed by 0.01 e in the median, and by about 0.3 e at most, in perchlorates, where our DFT code's match a calculation with all the electrons."}, "notes": ["A Bader charge is not an oxidation state: in a salt it's usually smaller, and in an alloy it also counts how the atoms share the space.", "Our own script averages the atoms' charges, and gives any maximum of the density on a bond between two like atoms of a non-metal or metalloid to those atoms.", "Electrons between the atoms, as in an electride, count as an atom's unless the density has a maximum there.", "The values leave out spin–orbit coupling."], "structure": {"cell": {"a": 7.273, "b": 4.273, "c": 11.403}, "sites": [["Sr", "2a", 0, 0, 0], ["Sr", "2b", 0.5, 0, 0.1142], ["Pd", "2a", 0, 0, 0.2749], ["Au", "2b", 0.5, 0, 0.8359], ["Ga", "4c", 0.1851, 0, 0.7187], ["Ga", "4c", 0.3031, 0, 0.393]], "relaxed_in": "r²SCAN", "starting_structure": "a calculated one from the Open Quantum Materials Database"}, "values": {"mean_charges_e": {"Sr": 1.37, "Pd": -1.07, "Au": -1.3, "Ga": -0.09}, "mean_basin_volumes_Å3": {"Sr": 19.8, "Pd": 23.1, "Au": 26.5, "Ga": 22.0}}, "ground_state": {"method": "r²SCAN", "program": "our DFT code", "energy_above_hull_meV_per_atom": 64, "magnetic_order": "none"}, "run_times": {"this_property": ["Our DFT code, r²SCAN single point with Bader charges (8 atoms, 540 k-points): 32 s on 4 vCPUs (AMD EPYC)."]}}